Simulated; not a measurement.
{"formula": "Dy2Mo2O7", "space_group": "I4_1/a", "property": "refractive index and optical absorption", "method": {"name": "r²SCAN+U by independent particles, moved to HSE06's gap, without excitons, local fields, phonons or spin–orbit coupling", "program": "our DFT code", "known_error": "We have no test on magnets or with 4f electrons held in the core, and in our tests on 54 other crystals with direct gaps over 1.2 eV, it missed the refractive index measured below the gap by 3% on average."}, "notes": ["In a magnet one shift for all transitions is crude, and those within an ion's own shell, which colour many such crystals, are missing. The 4f electrons of Dy are held in the core, so every transition from or to them is missing, and the real crystal can absorb light below these onsets.", "The onsets share the error of HSE06's gap. In our one test on a magnet of a 4d or 5d metal HSE06's gap was about 2 eV wider than the measured one, and in 44 magnetic insulators of 3d metals it missed by 0.7 eV on average.", "Coordinates of k are in the reciprocal axes of the conventional cell.", "The remaining notes are on the crystal's structure and ground state.", "Dy is calculated as trivalent, with its 4f electrons held in the core, so their moment and levels are left out. Its PAW file is pslibrary's, regenerated with an added f projector that was set by agreement with VASP.", "The gap in r²SCAN+U may be too narrow, but a U on Mo or W can also open a gap in a crystal that is really a metal.", "r²SCAN+U can choose the wrong magnetic order, or give one to a crystal that really has none.", "With a U, an order of the d orbitals can distort a crystal far more than it really does."], "caution": "Some of these results are doubtful; see the notes after them.", "structure": {"origin_choice": 2, "cell": {"a": 7.279, "c": 10.265}, "sites": [["Dy", "8c", 0, 0, 0], ["Mo", "8d", 0, 0, 0.5], ["O", "4a", 0, 0.25, 0.125], ["O", "8e", 0, 0.25, 0.4124], ["O", "16f", 0.211, 0.0335, 0.633]], "relaxed_in": "r²SCAN+U (U = 2.7 eV on Mo)", "starting_structure": "a calculated one from the Materials Project"}, "values": {"refractive_index_at_long_wavelengths": 2.37, "electronic_permittivity": 5.63, "refractive_index_at_589_nm": 2.3, "refractive_index_at_589_nm_by_polarisation": {"across c": 2.29, "along c": 2.32}, "birefringence_at_long_wavelengths": 0.006, "birefringence_at_589_nm": 0.029, "abbe_number": null, "onset_of_direct_absorption_at_1_per_μm_eV": 1.46, "onset_above_band_gap_eV": 0.53, "onset_of_direct_absorption_at_10_per_μm_eV": 2.04, "direct_absorption_at_589_nm_per_μm": 12, "efficiency_of_an_ideal_solar_cell_0.5_μm_thick_by_direct_absorption_percent": 17.4}, "ground_state": {"method": "r²SCAN+U", "program": "our DFT code", "energy_above_hull_meV_per_atom": 0, "magnetic_order_without_4f_moments": "ferromagnetic"}, "notes_on_the_results": {"notes": ["Every transition is moved up by 0.16 eV, which makes the least direct gap 1.41 eV, as in HSE06. The band gap in HSE06 is 0.93 eV, and without phonons nothing is absorbed between the two.", "The transition across r²SCAN+U's least direct gap, at a point near k = (0.24, 0.63, 0), is weak: its Kane energy 2|p|²/m is 0.11 eV, as a mean over polarisations (0.16 across c and 0.00 along c). No transition at that point up to 3.0 eV higher has a mean Kane energy of 1 eV.", "The polarisations' onsets lie close together: their spread, from where one reaches 1 per μm to where all do, is 0.02 eV.", "Up to 8 eV, the mean ε₂, smoothed, has peaks of 2.3 at 2.1 eV and 4.2 at 5.8 eV.", "Light of 589 nm lies above the direct gap, so the index there is the real part of a complex one, which we haven't tested and which can change fast with the wavelength. The mean index doesn't rise from 656 nm to 486, where it is 2.51 and 2.01, so it has no Abbe number.", "Sunlight (AM1.5G) offers 51.7 mA/cm² above the band gap of 0.93 eV, of which a film 500 nm thick on a mirror, with no reflection at its front, absorbs 30.0 by direct transitions. With only the radiative loss of a perfect absorber with that gap, a film's efficiency would be 17.4%. With so indirect a gap a real film also absorbs with a phonon's help, as silicon does, and could be far more efficient.", "HSE06 can hold up moments and open a false gap in a compound of a 4d or 5d metal that is really a metal, as many ruthenates and molybdates are.", "The remaining notes are on the crystal's structure and ground state.", "The crystal's relaxation began in space group Fd-3m with 22 atoms in the primitive cell, and didn't keep that symmetry.", "The gap depends on the magnetic order: on the k-points of the final runs in r²SCAN+U, an order with opposed spins at +9.0 meV per Mo has a gap about 0.3 eV wider than the given order's."]}, "run_times": {"this_property": ["Our DFT code, HSE06 single point with band energies, 2 runs (22 atoms, 3×3×3 k-mesh, bands at 6 k-points, spin-polarised): 4.5 to 4.6 min each on 16 vCPUs (AMD EPYC).", "Our DFT code, PBEsol+U single point, 2 runs (22 atoms, 2×2×2 k-mesh, spin-polarised): 10 to 12 s each on 4 vCPUs (AMD EPYC).", "Our DFT code, PBEsol+U search for the lowest filling of the orbitals (22 atoms, 2×2×2 k-mesh, spin-polarised, light settings): 56 s on 4 vCPUs (AMD EPYC).", "Our DFT code, r²SCAN+U single point with independent-particle optics, 2 runs (22 atoms, 6×6×6 k-mesh, spin-polarised): 44 s (1 k-point for the optics, 68 empty bands) and 11 min (101 empty bands) on 16 vCPUs (AMD EPYC).", "Together these used 5.7 vCPU-hours."]}}